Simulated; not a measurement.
{"material": "amorphous SiO₂/largely crystalline HfO₂ with an oxide layer of 50% Pr and 50% Zr", "family": "dipole layers between amorphous silica and largely crystalline hafnia", "design": {"dopant": "Zr", "codopant": "Pr", "share": 50}, "added_cations_1e14_per_cm2": {"Pr": 3.63, "Zr": 3.63}, "method": "Learned potentials made this structure. NEP89 quenched the two films, and PET-MAD relaxed them, and then, with every mass set to 25 u, melted the middle of the stack at 5000 K, held it at 3200 K for 4.5 ps, cooled it to 1400 K in 9 ps and then to 100 K, and relaxed it. r²SCAN in our DFT code at 500 eV (PAW, Γ point, dipole correction) then relaxed it for up to 12 steps, towards 0.12 eV/Å. Atoms tagged 0 stayed where the potentials put them, and those tagged 2 moved as one body. The undoped stacks' and crystalline oxides' values were calculated beforehand in our DFT code, with the same PAW files. A threshold shift is the vacuum step of a blank, which is the same stack with a layer of HfO₂, less this stack's. The learned potential is poor for open 4f shells, so it melted La in place of Pr, and only the DFT relaxation tells the two apart. There Pr is trivalent, with its 4f electrons held in the core, so their levels are left out of the gap.", "check_against_measurements": "This method missed its check: for six elements, differences between mean shifts were 0.32 V off, where 0.25 was allowed and predicting no change gives 0.44. That supports a large change's direction, and not its size. The other quantities are unchecked. No measured shift was compared for Pr. No measured shift was compared for Zr.", "limits": "There is no silicon channel, gate metal or fixed charge, and the layer was put at the interface by hand. The potentials have no explicit long-range electrostatics. PET-MAD's energies favour large dipoles more than r²SCAN's do, so it probably exaggerates differences between layers. The slab's free faces can set its gap. The melt's height is fixed by an assumed volume for each oxide, which the added thickness mostly repeats.", "note": "This is one small glass. Its step scatters from glass to glass by 0.6 to 1.2 V, depending on the layer, so only the mean of many is a prediction. A state's shares are as our DFT code divides it among the atoms, and another division would give other shares.", "caution": "Some of these results are doubtful; see the notes after them.", "zero_of_the_shifts": "The blank only adds HfO₂ to HfO₂, which should shift nothing, yet its vacuum step lies 0.26 ± 0.05 V from that of the stack with no layer, for an unknown cause. So the zero of these shifts is unsure by about that much, and those from the blank were mostly more negative than the measured ones.", "threshold_shift_of_all_cells_V": {"mean": -0.477, "standard_error": 0.066, "cells": 127, "mean_from_the_stack_with_no_layer": -0.214}, "r2SCAN": {"vacuum_step_hafnia_less_silica_eV": -0.433, "slab_gap_eV": 3.943, "highest_filled_state_shares": {"O": 0.94, "Si": 0.01, "Hf": 0.0, "Zr": 0.01, "Pr": 0.05}, "lowest_empty_state_shares": {"O": 0.41, "Si": 0.0, "Hf": 0.53, "Zr": 0.05, "Pr": 0.02}, "threshold_shift_V": -0.962, "largest_force_left_eV_per_angstrom": 0.115, "dopants": {"Pr": {"effective_coordination_number": 5.29, "oxygen_bond_angstrom": 2.401, "share_of_its_oxygens_on_Si": 0.48, "share_of_its_oxygens_on_Hf": 0.48}, "Zr": {"effective_coordination_number": 5.26, "oxygen_bond_angstrom": 2.08, "share_of_its_oxygens_on_Si": 0.25, "share_of_its_oxygens_on_Hf": 0.65}}, "Si_O_Si_bridges": 43, "oxygens_on_one_Si": 10, "O_O_bonds": 0}, "structure_from_the_learned_potentials": {"cell_angstrom": [10.5, 10.5, 29.0], "elements": "O O Si O Si O O O O O Si Si O O O O O O O Si O O Si O O O O O Si O O O O Si O Si O Si O O Si O O O Si O O O Si O Si Si Si Si Si O O O O O O O O O Si Si Si Si O Si O Si O O O Hf O O O O O O O Hf Hf O O O O O Hf Hf O O O O O O Hf Hf O O Hf O Hf O O Hf Hf O Hf Hf O O Hf O Hf O O Hf O O O O O O Hf O Hf O O Hf O O O Hf O Hf Hf O O Hf Hf O O O Zr Zr O Pr O O O O Zr O O O O Pr Zr Pr O O Pr O", "tags": "1110110010000111110001001100101010111010100110110100000000110000011111112122121211122221112122111121111112211221122212222121222211221112112221121111111111111111111111", "positions_angstrom": [[4.974, 6.568, 9.51], [10.283, 4.827, 9.481], [1.274, 0.706, 9.159], [2.556, 7.418, 8.587], [4.613, 3.952, 12.339], [6.262, 9.224, 13.01], [2.048, 0.667, 7.76], [3.734, 3.728, 5.826], [1.3, 9.666, 9.666], [0.396, 8.59, 7.542], [4.088, 7.032, 8.237], [5.14, 9.681, 6.708], [4.251, 5.845, 7.149], [4.172, 9.038, 14.782], [4.57, 0.147, 11.519], [0.858, 2.953, 11.722], [0.575, 7.27, 10.005], [0.621, 5.619, 12.068], [7.866, 5.01, 7.437], [4.957, 4.532, 6.511], [5.914, 10.472, 7.909], [8.254, 10.471, 9.156], [1.022, 4.642, 8.4], [4.654, 8.32, 7.447], [8.244, 2.127, 10.761], [6.371, 9.069, 10.185], [7.579, 8.41, 7.738], [7.849, 2.363, 8.177], [2.12, 3.095, 10.72], [9.134, 9.117, 5.666], [6.548, 6.395, 11.84], [1.551, 3.405, 7.488], [7.094, 4.262, 9.81], [1.189, 8.236, 8.891], [8.26, 4.41, 12.197], [10.359, 5.984, 10.676], [2.137, 5.044, 14.202], [7.139, 3.821, 8.257], [4.218, 5.433, 11.78], [9.204, 5.132, 5.294], [5.143, 6.602, 11.118], [6.347, 9.361, 5.632], [3.873, 10.435, 6.034], [2.17, 4.338, 9.644], [5.48, 9.369, 11.56], [7.524, 7.031, 5.551], [5.335, 0.795, 14.356], [10.308, 1.442, 9.11], [2.306, 0.413, 6.176], [2.227, 1.614, 10.084], [7.704, 5.474, 5.889], [7.001, 9.549, 8.732], [0.225, 5.644, 5.682], [2.143, 3.384, 5.946], [7.676, 8.526, 6.113], [5.615, 3.677, 7.728], [6.231, 4.824, 5.482], [2.024, 1.841, 5.443], [4.472, 7.999, 11.614], [3.388, 3.062, 11.777], [0.423, 7.21, 5.226], [0.58, 5.734, 7.276], [1.295, 9.807, 5.511], [1.266, 4.502, 5.117], [0.193, 8.676, 5.951], [3.544, 4.88, 14.98], [8.074, 6.058, 12.299], [8.689, 1.502, 9.306], [8.902, 6.579, 11.008], [7.428, 3.469, 11.186], [5.987, 3.242, 11.916], [5.682, 9.705, 14.498], [9.196, 6.921, 22.048], [3.658, 1.183, 16.651], [7.446, 9.673, 23.821], [5.699, 8.384, 23.442], [2.028, 1.169, 18.473], [2.2, 4.401, 21.858], [2.101, 9.174, 17.812], [3.95, 1.991, 23.88], [3.934, 3.432, 20.093], [0.399, 0.901, 20.254], [7.386, 2.003, 20.473], [9.202, 3.142, 23.446], [0.448, 0.557, 22.347], [5.704, 4.392, 21.861], [0.452, 1.991, 23.875], [1.452, 7.739, 15.301], [7.87, 6.873, 17.267], [10.193, 6.528, 17.784], [9.197, 8.385, 23.44], [8.921, 7.627, 19.0], [3.943, 9.675, 23.816], [7.447, 7.233, 23.868], [3.928, 0.92, 20.19], [2.208, 3.725, 18.359], [3.756, 8.744, 19.851], [7.691, 6.16, 19.831], [7.448, 5.802, 22.342], [7.266, 5.126, 17.982], [0.746, 6.07, 20.15], [3.95, 6.185, 20.167], [5.41, 7.744, 19.316], [7.179, 8.813, 19.114], [0.291, 10.387, 18.363], [3.945, 7.235, 23.868], [3.948, 4.43, 23.814], [2.161, 2.433, 20.06], [7.441, 10.185, 17.456], [0.444, 9.676, 23.812], [3.946, 5.804, 22.342], [3.947, 4.879, 18.605], [8.919, 0.768, 18.68], [7.452, 1.989, 23.883], [3.949, 0.557, 22.354], [0.45, 4.432, 23.809], [2.027, 7.622, 19.634], [5.702, 9.643, 21.863], [2.199, 6.923, 22.044], [5.702, 3.139, 23.448], [2.201, 1.671, 22.059], [0.207, 8.645, 19.545], [5.698, 6.917, 22.051], [8.97, 3.78, 18.462], [2.196, 9.647, 21.858], [9.2, 4.396, 21.858], [2.201, 3.143, 23.444], [5.701, 1.668, 22.066], [3.774, 10.411, 18.338], [6.779, 9.418, 15.682], [9.199, 1.672, 22.062], [7.45, 0.554, 22.355], [0.427, 3.416, 20.069], [1.853, 2.4, 14.544], [4.026, 6.377, 15.257], [2.197, 8.387, 23.437], [5.748, 3.638, 18.369], [5.558, 2.202, 19.833], [0.447, 5.806, 22.336], [7.453, 4.429, 23.816], [9.192, 9.646, 21.861], [9.26, 2.266, 19.954], [1.956, 2.391, 16.599], [0.448, 7.236, 23.864], [1.778, 9.44, 12.857], [7.735, 1.374, 16.371], [9.164, 2.835, 16.238], [3.14, 7.899, 16.299], [0.213, 1.311, 16.737], [2.239, 7.406, 13.0], [0.443, 3.969, 16.555], [4.785, 8.756, 17.603], [2.597, 6.491, 17.981], [7.519, 4.11, 16.25], [0.409, 4.82, 18.489], [8.558, 6.589, 13.712], [4.585, 4.014, 13.977], [5.448, 6.156, 18.053], [9.279, 9.154, 17.367], [9.466, 7.402, 15.65], [0.667, 3.768, 13.51], [5.648, 2.405, 15.968], [9.53, 3.121, 14.342], [5.78, 0.786, 18.328], [3.06, 0.648, 13.159], [3.639, 4.005, 16.347]]}, "structure_after_r2SCAN": {"cell_angstrom": [10.5, 10.5, 29.0], "elements": "O O Si O Si O O O O O Si Si O O O O O O O Si O O Si O O O O O Si O O O O Si O Si O Si O O Si O O O Si O O O Si O Si Si Si Si Si O O O O O O O O O Si Si Si Si O Si O Si O O O Hf O O O O O O O Hf Hf O O O O O Hf Hf O O O O O O Hf Hf O O Hf O Hf O O Hf Hf O Hf Hf O O Hf O Hf O O Hf O O O O O O Hf O Hf O O Hf O O O Hf O Hf Hf O O Hf Hf O O O Zr Zr O Pr O O O O Zr O O O O Pr Zr Pr O O Pr O", "tags": "1110110010000111110001001100101010111010100110110100000000110000011111112122121211122221112122111121111112211221122212222121222211221112112221121111111111111111111111", "positions_angstrom": [[5.028, 6.576, 9.455], [10.237, 4.814, 9.424], [1.252, 0.707, 9.146], [2.556, 7.418, 8.587], [4.559, 3.963, 12.229], [6.085, 9.337, 12.83], [2.048, 0.667, 7.76], [3.734, 3.728, 5.826], [1.299, 9.668, 9.647], [0.396, 8.59, 7.542], [4.088, 7.032, 8.237], [5.14, 9.681, 6.708], [4.251, 5.845, 7.149], [3.91, 9.275, 14.472], [4.313, 0.128, 11.302], [0.77, 3.061, 11.601], [0.554, 7.278, 9.992], [0.416, 5.692, 11.983], [7.866, 5.01, 7.437], [4.957, 4.532, 6.511], [5.914, 10.472, 7.909], [8.23, 10.472, 9.2], [1.022, 4.642, 8.4], [4.654, 8.32, 7.447], [8.234, 2.155, 10.761], [6.278, 9.06, 10.122], [7.579, 8.41, 7.738], [7.849, 2.363, 8.177], [2.074, 3.132, 10.676], [9.134, 9.117, 5.666], [6.449, 6.471, 11.846], [1.551, 3.405, 7.488], [7.074, 4.28, 9.794], [1.189, 8.236, 8.891], [8.213, 4.507, 12.12], [10.221, 6.013, 10.562], [2.009, 5.16, 13.928], [7.139, 3.821, 8.257], [4.159, 5.409, 11.606], [9.204, 5.132, 5.294], [5.08, 6.625, 11.062], [6.347, 9.361, 5.632], [3.873, 10.435, 6.034], [2.164, 4.399, 9.623], [5.283, 9.408, 11.404], [7.524, 7.031, 5.551], [5.123, 0.978, 14.072], [10.282, 1.426, 9.077], [2.306, 0.413, 6.176], [2.177, 1.652, 10.051], [7.704, 5.474, 5.889], [7.001, 9.549, 8.732], [0.225, 5.644, 5.682], [2.143, 3.384, 5.946], [7.676, 8.526, 6.113], [5.615, 3.677, 7.728], [6.231, 4.824, 5.482], [2.024, 1.841, 5.443], [4.316, 7.993, 11.496], [3.342, 3.046, 11.716], [0.423, 7.21, 5.226], [0.58, 5.734, 7.276], [1.295, 9.807, 5.511], [1.266, 4.502, 5.117], [0.193, 8.676, 5.951], [3.397, 5.088, 14.72], [8.004, 6.151, 12.165], [8.673, 1.505, 9.317], [8.747, 6.616, 10.792], [7.402, 3.492, 11.168], [5.952, 3.256, 11.872], [5.454, 9.895, 14.253], [8.867, 7.192, 21.646], [3.348, 1.377, 16.295], [7.117, 9.945, 23.42], [5.37, 8.656, 23.04], [1.733, 1.409, 18.137], [1.872, 4.672, 21.456], [1.796, 9.402, 17.457], [3.621, 2.262, 23.479], [3.623, 3.687, 19.729], [0.07, 1.213, 19.879], [7.072, 2.263, 20.073], [8.873, 3.413, 23.044], [0.119, 0.828, 21.946], [5.375, 4.664, 21.46], [0.123, 2.262, 23.473], [1.251, 7.885, 14.976], [7.711, 7.066, 16.923], [10.052, 6.871, 17.406], [8.868, 8.657, 23.039], [8.647, 7.837, 18.667], [3.614, 9.946, 23.414], [7.118, 7.504, 23.467], [3.617, 1.176, 19.816], [1.904, 3.989, 17.993], [3.442, 8.981, 19.502], [7.359, 6.394, 19.471], [7.119, 6.073, 21.94], [6.97, 5.371, 17.571], [0.381, 6.345, 19.756], [3.647, 6.433, 19.79], [5.112, 7.961, 19.003], [6.897, 9.021, 18.778], [-0.013, 10.653, 18.044], [3.616, 7.506, 23.466], [3.619, 4.702, 23.412], [1.84, 2.724, 19.69], [7.154, 10.424, 17.164], [0.115, 9.948, 23.411], [3.617, 6.075, 21.94], [3.676, 5.112, 18.234], [8.623, 1.103, 18.292], [7.123, 2.26, 23.481], [3.62, 0.828, 21.952], [0.121, 4.703, 23.408], [1.706, 7.878, 19.232], [5.373, 9.915, 21.462], [1.87, 7.195, 21.642], [5.373, 3.41, 23.047], [1.872, 1.942, 21.658], [-0.09, 8.924, 19.222], [5.369, 7.189, 21.65], [8.687, 4.093, 18.063], [1.866, 9.918, 21.456], [8.871, 4.667, 21.457], [1.872, 3.414, 23.042], [5.372, 1.939, 21.665], [3.47, 10.644, 17.995], [6.516, 9.583, 15.444], [8.87, 1.943, 21.66], [7.121, 0.825, 21.953], [0.118, 3.718, 19.669], [1.672, 2.528, 14.266], [3.843, 6.613, 14.892], [1.868, 8.658, 23.036], [5.467, 3.88, 18.026], [5.241, 2.457, 19.47], [0.118, 6.077, 21.934], [7.124, 4.701, 23.415], [8.863, 9.918, 21.46], [8.944, 2.587, 19.586], [1.669, 2.586, 16.281], [0.12, 7.507, 23.462], [1.489, 9.543, 12.618], [7.435, 1.555, 15.997], [8.847, 3.0, 15.913], [2.928, 8.099, 15.997], [-0.056, 1.512, 16.386], [2.058, 7.493, 12.742], [0.168, 4.183, 16.117], [4.491, 8.988, 17.28], [2.346, 6.723, 17.603], [7.196, 4.278, 15.882], [0.128, 5.09, 18.058], [8.562, 6.734, 13.519], [4.498, 4.154, 13.848], [5.172, 6.415, 17.684], [8.993, 9.434, 17.072], [9.369, 7.814, 15.347], [0.44, 3.914, 13.354], [5.363, 2.589, 15.708], [9.299, 3.089, 14.042], [5.472, 1.042, 17.956], [2.835, 0.704, 13.015], [3.438, 4.26, 16.108]]}, "notes_on_the_results": {"known_limit": "Where our DFT code holds a lanthanide's 4f shell in the core, it uses pslibrary's PAW files with an added f projector. That projector was set by agreement with VASP, so a repeat in VASP isn't wholly independent. "}, "run_times": ["melt and quench of 2 cells with the learned potential PET-MAD, 64 runs (166 atoms): 2,256 to 5,454 s each on 4 vCPUs (AMD EPYC, Intel Xeon).", "r²SCAN relaxation in our DFT code, 128 runs (166 atoms): 138 to 1,035 s each on 16 vCPUs (AMD EPYC, Intel Xeon).", "HSE06 single point in our DFT code, 4 runs (166 atoms): 427 to 1,024 s each on 16 vCPUs (AMD EPYC, Intel Xeon)."]}